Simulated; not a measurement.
{"formula": "MgWO4", "space_group": "P2/c", "property": "an insulator's quasiparticle gap, as photoemission measures it", "method": {"name": "G₀W₀, starting from the crystal as relaxed in r²SCAN", "program": "dft", "settings": {"start": "PBE"}, "as_run": ["G₀W₀ from PBE, by the DFT code, on the structure that r²SCAN relaxed in the DFT code, with the screening's full dependence on frequency and without spin–orbit coupling or phonons."], "by_quantity": ["band gap, least direct gap: G₀W₀ from PBE"], "in_general": "One step of many-body perturbation theory corrects a starting functional's band edges for screened exchange and correlation. Excitons, phonons and spin–orbit coupling, which usually lower absorption edges, are left out. Started from r²SCAN it averaged 0.1 eV above 24 simple solids' measured gaps, and started from HSE06 0.3, scattering by 0.2. From r²SCAN, shallow filled d levels left gaps too narrow, by 1.4 eV in CuCl and 0.5 in ZnO, probably partly because our basis is incomplete. The DFT code calculates the quasiparticle levels. Our own scripts extrapolate them in plane waves and k-points, interpolate the corrections onto the crystal's denser bands, and for heavy atoms may estimate spin–orbit coupling from its effect in r²SCAN.", "caveats": ["One step of GW depends on its start. From PBE it usually leaves gaps too narrow, most with shallow filled d levels, or where it more than doubles PBE's gap."]}, "notes": ["G₀W₀ from PBE, by the DFT code, on the structure that r²SCAN relaxed in the DFT code, with the screening's full dependence on frequency and without spin–orbit coupling or phonons."], "values": {"band_gap_by_G₀W₀_from_PBE_in_eV": 5.22, "least_direct_gap_by_G₀W₀_from_PBE_in_eV": 5.25, "excess_of_the_least_direct_gap_over_the_band_gap_by_G₀W₀_from_PBE_in_eV": 0.03}, "structure": {"cell": {"a": 4.685, "b": 5.687, "c": 4.923, "beta": 90.5}, "sites": [["Mg", "2e", 0, 0.1712, 0.25], ["W", "2f", 0.5, 0.6827, 0.25], ["O", "4g", 0.243, 0.1229, 0.5995], ["O", "4g", 0.284, 0.3925, 0.0634]], "relaxed_in": "r²SCAN", "starting_structure": "a measured one from the Crystallography Open Database"}, "notes_on_the_results": {"notes": ["Band gap by G₀W₀: 5.22 eV, indirect, from the zone-boundary point k = (0.5, 0, 0) to the zone-boundary point k = (0, 0.5, 0). The least direct gap is 5.25 eV, at the zone-boundary point k = (0, 0.5, 0). Other k-points, in another valley or along a flat band, lie so near an edge in energy that whether the gap is direct is too close to tell. Taken at face value, the valence band is about as high at a point near k = (0.26, 0, −0.27) as at the zone-boundary point k = (0.5, 0, 0). Here k is in the reciprocal axes of the conventional cell.", "In PBE, G₀W₀'s two edge states lie 3.42 eV apart. With bare exact exchange in place of PBE's exchange and correlation they would lie 14.1 eV apart, so screening takes back 8.9 eV. The quasiparticles' weights Z are 0.74 at the top and 0.79 at the bottom.", "Convergence: 32 k-points, with the screening and the empty bands cut off at 100 eV, give an unconverged 5.11 eV. Extrapolating the mesh, from 16 and 32 points, changes that by 0.00 eV. Extrapolating the basis, by runs with harder PAW files and cutoffs of up to 260 eV on a coarser mesh, and by a remainder that is fitted to higher cutoffs in small cells, changes it by +0.12 eV. The numerical error is about ±0.06 eV, mostly from the basis.", "Spin–orbit coupling changes r²SCAN's gap by under 0.02 eV."], "on_the_method": {"caveats": ["The numerical error is about ±0.06 eV, mostly from the basis."], "uncertainty_of_the_calculation": {"band gap": "0.06 eV"}}}, "run_times": {"this_calculation": ["G₀W₀@PBE quasiparticle energies with their ground state, 6 runs (12 atoms): from 50 s (4 k-points, 346 bands, 100 eV screening cutoff) to 9.0 min (4 k-points, 1,310 bands, 260 eV screening cutoff) on 4 vCPUs (AMD EPYC), summing to 26 min.", "r²SCAN single point with band energies (12 atoms, 72 k-points, bands at 10 k-points): 11 s on 4 vCPUs (Intel Xeon).", "r²SCAN+SOC single point with band energies (12 atoms, 72 k-points, with a search for the band edges over many further k-points): 4.4 min on 16 vCPUs (Intel Xeon).", "Together these used 2.9 vCPU-hours."]}}